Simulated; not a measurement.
{"formula": "Ba2Mg(BO3)2", "space_group": "R-3m", "property": "point defect", "of": {"defect": "Li on Mg's site"}, "method": {"name": "DD-RSH-CAM supercell at one k-point, with the atoms held where r²SCAN left them after a search in PBEsol, and corrected for its size", "program": "VASP 6.6.1, with our DFT code for the band gap and the permittivities, and pydefect 0.10.1 for the correction", "known_error": "Four deep acceptors' levels were 0.4 to 1.2 eV deeper than measured."}, "notes": ["Charges from +1 to −1 were calculated, in a supercell of 66 atoms whose images lie 9.9 Å apart. There, at one mean-value k-point, away from Γ, VASP relaxed eight defect structures with PBEsol, and then, with r²SCAN, the best at each charge that the defect held. A relaxation stops, often at its first step in the second functional, once it is predicted to gain under 4 meV more in the first or 8 meV in the second, and that gain is counted. One that runs out of steps may have up to 50 meV left. The size correction (after Kumagai and Oba) uses a static permittivity of 10.7 to 12.5 by axis.", "Only the nearest neighbours are listed, so longer bonds may be left out.", "In our tests on nine oxides of Zn, Cd or main-group metals, DD-RSH-CAM's gap was always wider than the measured one, by 0.7 eV on average. So this gap may be too wide, and levels may lie nearer one edge or both than is given.", "The remaining notes are on the crystal's structure and ground state.", "The gap in r²SCAN is typically 20 to 30% too narrow, by our tests."], "caution": "Some of these results are doubtful; see the notes after them.", "structure": {"cell": {"a": 5.352, "c": 16.563}, "sites": [["Ba", "6c", 0, 0, 0.2238], ["Mg", "3a", 0, 0, 0], ["B", "6c", 0, 0, 0.4101], ["O", "18h", 0.1495, 0.8505, 0.5908]], "relaxed_in": "r²SCAN", "starting_structure": "a measured one from the Crystallography Open Database"}, "values": {"host_band_gap_eV": 8.47, "stable_charges": [0, -1], "further_charges_may_be_stable": true, "transition_levels": [{"charges": "0/-1", "above_valence_band_eV": 1.63, "below_conduction_band_eV": 6.83}]}, "ground_state": {"method": "r²SCAN", "program": "our DFT code", "energy_above_hull_meV_per_atom": 0, "magnetic_order": "none"}, "notes_on_the_results": {"notes": ["VASP then ran DD-RSH-CAM on two of the defect's structures and on the perfect cell, with the atoms held. Those are the states that were stable in r²SCAN or might become so, and the hybrid hasn't tested any other charge. The valence-band top is the perfect cell's highest level, moved by r²SCAN's step from its k-point to the true top, and the gap of 8.5 eV is DD-RSH-CAM's by our DFT code. DD-RSH-CAM's share of exact exchange falls from 100% at short range to 30% at long range, which is the inverse of the crystal's electronic permittivity, and is half way between at 0.3 Å.", "As the Fermi level rises through the gap, the defect's charge goes from 0 to −1. (0/−1) lies 1.63 eV above the valence-band top and 6.83 eV below the conduction-band bottom. No positive state was found to be stable in the gap (but no starting structure put a second hole into the first one's distortion).", "Counting from the valence-band top, the study from r²SCAN's energies, in HSE06's gap of 6.6 eV, has (0/−1) at 0.95 eV. That puts (0/−1) 5.65 eV below HSE06's conduction-band bottom. That study's energy at a charge of 0 isn't plain r²SCAN's, whose self-interaction tends to spread a carrier. The trapped hole's energy is taken from its orbital, as calculated in the same structure without that carrier.", "At a charge of −1, it has 6 O at 2.19 to 2.23 Å, where Mg had 6 O at 2.12 Å. At a charge of 0, with one unpaired electron and 69% of the atoms' spin on one O, it has 6 O at 2.04 to 2.36 Å, where Mg had 6 O at 2.12 Å.", "At a charge of 0, DD-RSH-CAM leaves a force of 1.8 eV/Å, net of any in the perfect cell, on an atom, so that state might gain up to some tenths of an eV by relaxing. With self-interaction taken out, the study in r²SCAN traps a hole 0.95 eV from the valence-band top, at a charge of 0. Methods can differ by half an eV or more on such a carrier, even on one structure."]}, "run_times": {"this_property": ["Our DFT code, r²SCAN DFPT permittivity and Born charges with their ground state (11 atoms, 108 k-points, further k-points of its own for the field's response): 8 s on 16 vCPUs (AMD EPYC).", "Our DFT code, RPA@r²SCAN dielectric matrix at one q-point with its ground state (11 atoms, 4 k-points, 1,229 empty bands, 150 eV screening cutoff): 7 s on 16 vCPUs (AMD EPYC).", "Our DFT code, DD-RSH-CAM single point (11 atoms, 50 k-points): 16 s on 16 vCPUs (AMD EPYC).", "Our DFT code, DD-RSH-CAM's screened stand-in single point with band energies (11 atoms, 50 k-points, bands at 1 k-point): 18 s on 16 vCPUs (AMD EPYC).", "Our DFT code, r²SCAN single point (11 atoms, 108 k-points): 3 s on 4 vCPUs (AMD EPYC 9R45).", "Our DFT code, HSE06 single point with band energies (11 atoms, 50 k-points, bands at 1 k-point): 16 s on 16 vCPUs (AMD EPYC).", "Our DFT code, r²SCAN single point with band energies (11 atoms, 196 k-points, bands at 4 k-points): 7 s on 4 vCPUs (AMD EPYC).", "Our DFT code, r²SCAN DFPT Γ-point phonons, permittivity and Born charges with their ground state (11 atoms, 108 k-points, further k-points of its own for the field's response): 48 s on 4 vCPUs (Intel Xeon 6975P-C).", "pydefect, finite-size charge corrections, 13 runs: 2 to 4 s each on 4 vCPUs, summing to 30 s.", "Its runs, timed or not, include those on the perfect crystal, and the semilocal search for the defect's structures."]}}